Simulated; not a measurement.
{"formula": "GeNb3S6", "space_group": "P6_3/mcm", "property": "Seebeck coefficient against doping and temperature", "of": {"carriers": "electrons"}, "method": {"name": "Boltzmann equation at a constant relaxation time, on HSE06's bands with spin–orbit coupling, as our own script fitted them to its levels and r²SCAN's", "program": "The DFT code and BoltzTraP2 26.3.1", "known_error": "In our tests on five undoped semimetals at 300 K, it had the wrong sign in two, and missed the measured coefficients by 8 to 79 μV/K, while it gave another, Fe₂VAl, a false gap of about 1 eV. In later tests with the DFT code on ScAs and WSi₂, whose bands overlap by over 1 eV, it had the right signs, and missed their small coefficients by up to 7 μV/K. Our only test on a doped crystal whose bands overlap by over 0.1 eV in r²SCAN was Cu₃SbSe₄, which is really a semiconductor, and there it missed measured coefficients by up to 370 μV/K. Our checks add no k-points between the lines that a note describes, so a value can occasionally be off by several times what they show, above all where many bands cross near an edge, as in a supercell."}, "notes": ["Each mass is that of one parabolic band with as many electrons and the same conductivity or Seebeck coefficient. Those are of the electrons alone, and count the undoped crystal's own among them. The Seebeck mass is null where no such band was found.", "While one sign of carrier conducts, the coefficient depends on how the relaxation time changes with energy, and not on its length. The second set of values has scattering in proportion to the density of states, which in doped crystals missed measurements by more, nearly always falling short, and sometimes had the wrong sign. Among undoped semimetals it had the measured sign in CoSi, NbP, NbAs, TaAs and ScAs, but on r²SCAN's bands not in Fe₂VAl.", "Doping only moves the Fermi level in the static crystal's bands, which is crude at 10²¹ per cm³. Phonon drag and polarons are left out, and whether the crystal can be so doped or so heated isn't calculated."], "caution": "Some of these results are doubtful; see the notes after them.", "values": {"net_doping_per_cm3": [1e+18, 1e+19, 1e+20, 1e+21], "seebeck_coefficient_microvolt_per_K": {"300 K": [10, 10, 11, 14], "600 K": [21, 21, 21, 27], "900 K": [31, 31, 32, 39]}, "seebeck_coefficient_with_scattering_by_density_of_states_microvolt_per_K": {"300 K": [0, 0, 0, 3], "600 K": [-1, -1, -1, 1], "900 K": [-4, -4, -4, -2]}, "seebeck_coefficient_by_axis_microvolt_per_K": {"a": {"300 K": [10, 10, 10, 14], "600 K": [20, 20, 21, 27], "900 K": [30, 30, 31, 38]}, "c": {"300 K": [18, 18, 18, 17], "600 K": [43, 43, 43, 40], "900 K": [77, 77, 76, 72]}}, "conductivity_over_relaxation_time_1e18_per_ohm_m_s": {"300 K": [130, 130, 130, 120], "600 K": [130, 130, 130, 110], "900 K": [130, 130, 130, 110]}, "conductivity_over_relaxation_time_by_axis_1e18_per_ohm_m_s": {"a": {"300 K": [200, 200, 190, 170], "600 K": [190, 190, 190, 170], "900 K": [190, 190, 190, 160]}, "c": {"300 K": [8.8, 8.8, 8.6, 7.1], "600 K": [9.0, 9.0, 8.8, 7.1], "900 K": [9.5, 9.5, 9.2, 7.2]}}, "undoped_seebeck_coefficient_microvolt_per_K": {"300 K": 10, "600 K": 21, "900 K": 31}, "undoped_seebeck_coefficient_with_scattering_by_density_of_states_microvolt_per_K": {"300 K": 0, "600 K": -1, "900 K": -4}, "undoped_seebeck_coefficient_by_axis_microvolt_per_K": {"a": {"300 K": 10, "600 K": 20, "900 K": 30}, "c": {"300 K": 18, "600 K": 43, "900 K": 77}}, "undoped_conductivity_over_relaxation_time_1e18_per_ohm_m_s": {"300 K": 130, "600 K": 130, "900 K": 130}, "undoped_conductivity_over_relaxation_time_by_axis_1e18_per_ohm_m_s": {"a": {"300 K": 200, "600 K": 190, "900 K": 190}, "c": {"300 K": 8.8, "600 K": 9.0, "900 K": 9.5}}, "undoped_carriers_of_each_sign_per_cm3": {"300 K": 3.2e+21, "600 K": 3.2e+21, "900 K": 3.2e+21}, "fermi_level_above_the_conduction_band_bottom_eV": {"300 K": [0.8, 0.8, 0.81, 0.89], "600 K": [0.81, 0.81, 0.82, 0.9], "900 K": [0.82, 0.82, 0.83, 0.91]}, "conductivity_mass_in_electron_masses": {"300 K": [2.2, 2.2, 2.2, 2.5], "600 K": [2.2, 2.2, 2.3, 2.6], "900 K": [2.3, 2.3, 2.3, 2.6]}, "seebeck_mass_in_electron_masses": {"300 K": [null, null, null, null], "600 K": [null, null, null, null], "900 K": [null, null, null, null]}, "overlap_of_these_bands_eV": 1.71}, "structure": {"cell": {"a": 5.81, "c": 13.557}, "sites": [["Ge", "2b", 0, 0, 0], ["Nb", "2a", 0, 0, 0.25], ["Nb", "4c", "1/3", "2/3", 0.25], ["S", "12k", 0.3339, 0, 0.135]], "relaxed_in": "r²SCAN", "starting_structure": "a measured one from the Crystallography Open Database"}, "ground_state": {"method": "r²SCAN", "program": "dft", "energy_above_hull_meV_per_atom": 0, "magnetic_order": "none"}, "notes_on_the_results": {"notes": ["The bands are r²SCAN's, corrected by a fit to HSE06's own levels at 48 k-points. Near the edges the fit misses a point that is left out of it by about 18 meV, on average.", "The bands have an overlap of 1.71 eV, against an overlap of 1.44 eV in r²SCAN with spin–orbit coupling. A narrow gap or an overlap can change much with the method, and these results with it. HSE06 was made self-consistent on a thin k-mesh, which can widen a narrow gap by about 0.05 eV.", "The sums count the calculated bands' states within 1.2 eV of the band edges, with BoltzTraP2's limit on the Fermi function's argument (fd._FD_XMAX) set to 60. For the second set, our script finds the mean squared velocity at each energy in bins of 0.005 meV, on up to eight randomly shifted k-meshes.", "BoltzTraP2 interpolated the bands from 1,588 k-points that symmetry leaves distinct, and misses further points in and around the overlap by about 1 meV. The crystal's lattice planes lie up to 13.6 Å apart, so each k-point near a band edge was put on a line of 12 across the zone, at right angles to those planes. As a check, the sums were repeated with lines of half as many, and with a Fourier series that is smoother from one line to the next, and on a coarser mesh of the interpolated bands, each time with other random shifts. That changes the given tables of Seebeck coefficients and conductivities by 3% or less, with a coefficient's size taken as at least 86 μV/K and at most 500.", "If the real crystal has a gap, even HSE06 may leave it too narrow or closed, since the structure was relaxed without one, which can move the bonds that set it.", "The undoped crystal's own electrons and holes change the coefficient by 10 μV/K or more up to 10²¹ per cm³ at 300 K, up to 10²¹ at 600 K and up to 10²¹ at 900 K, and the second set's often at heavier doping and lower temperature too. Those values, of which some even have their sign reversed, hang on the overlap, and on giving electrons and holes the same relaxation time.", "The undoped values hang on the overlap, and the coefficient above all on the assumption that electrons and holes have the same relaxation time. At 600 and 900 K the two sets disagree even in its sign, so the bands alone don't settle it.", "The values without an axis are for grains of all orientations side by side. It can conduct under 5% as well along c as it does at best, so the coefficient there is of little use, and a few carriers of the other sign can set it.", "No doping that was calculated gives the coefficient the carriers' own sign, so they have no power factor."]}, "run_times": {"this_property": ["r²SCAN+SOC single point with band energies, 26 runs (20 atoms, 147 k-points): from 17 s (bands at 4 k-points) to 6.4 min (bands at 82 k-points) on 16 vCPUs, summing to 55 min.", "Gaussian-process model of a hybrid's correction to the bands, 4 runs: 1 to 2 s each on 4 vCPUs (AMD EPYC), summing to 7 s.", "HSE06+SOC single point with band energies, 7 runs (20 atoms, 18 k-points, bands at 6 k-points, light settings): 4.7 to 6.2 min each on 32 vCPUs, summing to 38 min.", "BoltzTraP2, band interpolation and Boltzmann transport, 4 runs (20 atoms, 18 bands): from 31 s to 67 s (both of those: 1,588 irreducible k-points) on 4 vCPUs (AMD EPYC), summing to 3.4 min.", "Together these used 35 vCPU-hours."]}}